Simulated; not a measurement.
{"formula": "Mo15S19", "space_group": "P6_3/m", "property": "dilute substitutional solute", "of": {"solute": "Cu"}, "method": {"name": "r²SCAN supercell, relaxed in a fixed cell and corrected for its strain", "program": "dft", "known_error": "In pure non-magnetic metals, plain r²SCAN missed 22 measured heats of solution by 0.13 eV on average and up to 0.5, 32 changes of volume by 0.6 Å³ and up to 3.8, with transition metals' the worst, and 18 bindings with a vacancy by 0.07 eV and up to 0.2, and all three heats at saturation were 0.3 to 0.7 eV too high; no compound was checked; no magnet was checked in this functional."}, "notes": ["An element's sites are numbered in the order in which the structure lists them."], "caution": "The crystal's structure or ground state is in some doubt; see the notes after the results.", "structure": {"cell": {"a": 9.248, "c": 19.111}, "sites": [["Mo", "6h", 0.161, 0.5053, 0.25], ["Mo", "12i", 0.0157, 0.1738, 0.0632], ["Mo", "12i", 0.1733, 0.6814, 0.1302], ["S", "4e", 0, 0, 0.1598], ["S", "4f", "1/3", "2/3", 0.0337], ["S", "6h", 0.0392, 0.6896, 0.25], ["S", "12i", 0.0158, 0.3793, 0.1434], ["S", "12i", 0.0264, 0.3147, 0.5468]], "relaxed_in": "r²SCAN", "starting_structure": "a measured one from the Crystallography Open Database"}, "values": {"replaces": "S", "site": ["S", "4e", 0, 0, 0.1598], "heat_of_solution_from_its_element_eV": 1.23, "chemical_potential_of_the_replaced_atom_for_that_heat_from_its_element_eV": -1.47, "heat_of_solution_at_saturation_eV": 1.23, "change_of_volume_Å3_per_solute_atom": -5.5}, "ground_state": {"method": "r²SCAN", "program": "dft", "energy_above_hull_meV_per_atom": 73, "magnetic_order": "ferromagnetic", "kind_of_order_is_decided_in_this_method": false}, "notes_on_the_results": {"notes": ["One atom of Cu took the place of one of S or Mo in a ferromagnetic supercell of 68 atoms that repeats every 9.2 Å, and the atoms were relaxed in the fixed cell. Each of eight unlike sites was calculated.", "Its heat of solution on S1 is 1.23 eV, counted from fcc Cu (space group Fm-3m). By these energies the host lies above a mixture of other phases, and so can't grow in equilibrium. The conditions that those would set stand in for its growth, with a chemical potential, counted from the element at 0 K, of −1.47 eV for S. The heat would be 1.37 eV on Mo3, 1.46 eV on S3, 1.52 eV on S5, 1.65 eV on S2, 1.72 eV on Mo2, 1.80 eV on Mo1 and 1.81 eV on S4. None of the compounds of Cu that were calculated would form first in that growth, so the heat at saturation is the same. The higher the heat at saturation, the less dissolves. The host lies 73 meV per atom above its competing phases of other formulas, and is taken as level with them for the chemical potentials, which is a convention: setting them by the host and some of those phases could move a heat by many times that much.", "With the Cu on S1, relaxing moves the nearest atoms: 3 Mo by 0.01 Å inwards. The Cu ends 0.47 Å off the site, and as nearest neighbours has 3 Mo at 2.76 Å and 4 S at 2.92 to 3.26 Å. By the cell's stress and the host's bulk modulus, each atom of Cu would shrink the crystal by 5.5 Å³, or 26% of a mean atom's volume. The Cu has next to no moment.", "On Mo3 the Cu would change the volume by +1.3 Å³, and has 5 S at 2.32 to 3.18 Å and 5 Mo at 2.71 to 3.16 Å. On S3 it would change the volume by −1.9 Å³, ends 1.10 Å off the site, and has 2 S at 2.45 Å and 1 Mo at 2.63 Å. On S5 it would change the volume by −2.6 Å³, ends 0.67 Å off the site, and has 1 S at 2.49 Å and 4 Mo at 2.73 to 2.99 Å. On S2 it would change the volume by −1.2 Å³, ends 0.83 Å off the site, and has 1 S at 2.39 Å and 2 Mo at 2.61 to 2.64 Å.", "No site between the atoms was calculated. Each cell was relaxed again after the Cu had been pushed 0.3 Å off its place, so that no symmetry could hold it. That lowered the cell's energy by 0.10 eV for the lone Cu on S2 and 0.02 eV for the lone Cu on Mo1, and the results above are for those forms. A lower form may still have been missed. Zero-point motion and the entropy of vibrations are left out.", "The remaining notes are on the crystal's structure and ground state.", "The magnetic order is undecided, since the lowest states are too close to rank with confidence. DFT often gives a metal weak moments that the real one lacks, so this one's may not be real."]}, "run_times": {"this_property": ["Choice of a supercell: 1 s on 16 vCPUs (AMD EPYC).", "r²SCAN single point, 42 runs (68 atoms): from 62 s (18 k-points, spin-polarised) to 17 min (147 k-points, spin-polarised) on 16 vCPUs, summing to 2.2 h.", "r²SCAN single point (68 atoms, 147 k-points, spin-polarised): 14 min on 32 vCPUs (AMD EPYC).", "r²SCAN relaxation in a fixed cell, 44 runs (68 atoms, 18 k-points): from 75 s (6 steps) to 15 min (spin-polarised, 20 steps) on 16 vCPUs, summing to 3.9 h.", "Together these used 106 vCPU-hours.", "Its runs, timed or not, include those on the perfect crystal, but not any shared ones behind its elements' energies and its competing phases."]}}